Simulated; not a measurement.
{"formula": "SiO2", "space_group": "P3_221", "property": "point defect", "of": {"defect": "Ce on Si's site"}, "method": {"name": "HSE06 supercell at one k-point, with the atoms relaxed from where r²SCAN left them after a search in PBEsol, and corrected for its size", "program": "VASP 6.6.1, with our DFT code for the band gap and the permittivities, and pydefect 0.10.1 for the correction", "known_error": "Levels of a 4f shell weren't checked against measurement, but in r²SCAN Eu's lay 1.1 and 2.9 eV nearer the valence band, in two crystals, than an empirical model of spectra puts them; those tests had no relaxation in the hybrid. This method failed a later check on impurities of many sorts, though it would have passed without the cases in Ge. It missed 11 of 52 measured levels, and we allowed at most a fifth. With each missed one put at a band edge, it was off by 17% of the gap on average, and a guess of mid-gap by 24%. That leaves out 54 more, which it hadn't settled or hadn't been run for. Of the 33 in hosts other than Ge it missed 2, and was off by 9%, against that guess's 24%."}, "notes": ["Charges from +2 to −4 were calculated, in a supercell of 72 atoms whose images lie 9.8 Å apart. There, at one mean-value k-point, away from Γ, VASP relaxed 36 defect structures with PBEsol, and then, with r²SCAN, the best at each charge that the defect held. A relaxation stops, often at its first step in the second functional, once it is predicted to gain under 4 meV more in the first or 8 meV in the second, and that gain is counted. One that runs out of steps may have up to 50 meV left. The size correction (after Kumagai and Oba) uses a static permittivity of 4.4 to 4.6 by axis.", "An electron that might trap itself beside it wasn't sought. Only the nearest neighbours are listed, so longer bonds may be left out.", "The remaining notes are on the crystal's structure and ground state.", "The gap in r²SCAN is typically 20 to 30% too narrow, by our tests."], "caution": "Some of these results are doubtful; see the notes after them.", "values": {"stable_charges": null, "transition_levels": null}, "structure": {"cell": {"a": 4.923, "c": 5.418}, "sites": [["Si", "3a", 0.4693, 0, "2/3"], ["O", "6c", 0.1448, 0.7315, 0.5483]], "relaxed_in": "r²SCAN", "starting_structure": "a measured one from the Crystallography Open Database"}, "ground_state": {"method": "r²SCAN", "program": "our DFT code", "energy_above_hull_meV_per_atom": 0, "magnetic_order": "none"}, "notes_on_the_results": {"notes": ["The defect's levels aren't settled, since at a charge of +2 and −4 the whole cell rearranged. Started from the same rearrangement, the perfect supercell gains nothing that matters in PBEsol, so the rearrangement is the defect's own, and reaches too far for this cell. The study goes on without counting those runs of the defect, so none of the numbers below is settled. That leaves no calculated state at a charge of +2, though one there may be stable. It may lie far lower, so any formation energy below may be far too high, and any charge beyond those that were calculated is a guess.", "VASP then relaxed the perfect cell and eight of the defect's structures in HSE06, on the same lattice. The perfect cell's atoms moved by up to 0.02 Å, which gained 0.05 eV, and the defect's structures were given the same moves beforehand. The valence-band top is the perfect cell's highest level, moved by r²SCAN's step from its k-point to the true top. The gap of 7.81 eV is HSE06's by our DFT code on r²SCAN's structure, plus the 0.03 eV by which relaxing widened it at the cell's k-point.", "As the Fermi level rises through the gap, the defect's charge goes from +1 to 0, then −1. (+1/0) lies 0.81 eV above the valence-band top and 7.00 eV below the conduction-band bottom. (0/−1) lies 4.81 eV above the valence-band top and 3.00 eV below the conduction-band bottom.", "Counting from the valence-band top, the study from r²SCAN's energies, in HSE06's gap of 7.78 eV on r²SCAN's structure, has (+1/0) at 0.98 eV; (0/−1) at 5.22 eV.", "At a charge of 0, it has 4 O at 2.05 to 2.08 Å, where Si had 4 O at 1.61 Å, and lies 0.3 Å off the site. At a charge of −1, with one unpaired electron and 98% of the atoms' spin on one Ce, it has 4 O at 2.18 Å, where Si had 4 O at 1.61 Å, and lies 0.3 Å off the site, and 3 O atoms have moved 0.6 to 0.8 Å away from the defect's site. At a charge of +1, with one unpaired electron and 87% of the atoms' spin on one O, it has 3 O at 1.99 to 2.09 Å, where Si had 4 O at 1.61 Å (of which 1 O is now 2.71 Å away), and lies 1.3 Å off the site, and 2 O atoms have moved 0.7 to 0.9 Å away from the defect's site.", "In HSE06 some of the charge is in a band at a charge of −4, so that state is left out.", "The defect's own relaxation in HSE06 gained 0.05 eV at +1, 0.03 eV at 0, 0.02 eV at −1, 0.04 eV at −2 and 0.03 eV at −3.", "At a charge of −1 the defect can capture a hole from the valence-band top, which frees 4.81 eV. Its luminescence isn't settled, since its levels aren't, so these numbers are only for information. The atoms then move, by 2.3 amu^½ Å in mass-weighted distance, and give 1.20 eV to phonons, so the emission peaks at 3.61 eV. Of that relaxation, 0.39 eV is the correction for the cell's size, mostly for the ions' polarisation beyond it. The motion and its forces are only those within the cell. By the forces that set off that motion, the phonons' mean energy is 93 meV, and so the Huang–Rhys factor is 13. That makes the band 0.79 eV wide at half its height in the cold, and 0.81 eV at 300 K. The two states' parabolas cross 2.7 eV up, which is the classical barrier to capture without light. Any error in HSE06's gap passes into these energies.", "At a charge of +2 and −4 at least one starting structure didn't settle, or rearranged the whole cell, and is left out. Where Ce has a partly filled d or f shell, its levels are less sure, since its starting structures and spins come from semilocal functionals, and a hybrid too can misplace such a shell. Spin–orbit coupling is left out, though it is strong in the f shell of Ce.", "These further numbers aren't settled. A state at a charge of +2 isn't counted, since the whole cell rearranged before the hybrid's own relaxation. If it is counted, then by HSE06's own states, at +2, +1, 0, −1, −2, −3 and −4, (+2/+1) lies 0.53 eV above the valence-band top.", "No functional gave this defect settled charges or levels, so there are none to compare."]}, "run_times": {"this_property": ["Our DFT code, r²SCAN single point (9 atoms, 5×5×5 k-mesh): 3 s on 4 vCPUs (AMD EPYC).", "Our DFT code, HSE06 single point with band energies (9 atoms, 4×4×4 k-mesh, bands at 3 k-points): 11 s on 16 vCPUs (AMD EPYC).", "Our DFT code, r²SCAN single point with band energies (9 atoms, 180 k-points, bands at 4 k-points): 4 s on 4 vCPUs (AMD EPYC).", "Our DFT code, r²SCAN DFPT Γ-point phonons, permittivity and Born charges with their ground state (9 atoms, 5×5×5 k-mesh, further k-points of its own for the field's response): 11 s on 16 vCPUs (AMD EPYC).", "pydefect, finite-size charge corrections, 46 runs: 1 to 5 s each on 4 vCPUs (AMD EPYC), summing to 1.9 min.", "Its runs, timed or not, include those on the perfect crystal, and the semilocal search for the defect's structures."]}}